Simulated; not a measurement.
{"formula": "Cu2GaAlSe4", "space_group": "I-4", "property": "dielectric response", "method": {"name": "r²SCAN perturbation theory, at 0 K", "program": "dft", "known_error": "In our tests against measurements, in r²SCAN, electronic permittivities over 5, in transition metals' compounds, were typically 16% too high (12 crystals), and static ones under 20 in those compounds were 13% off (10, mostly measured at room temperature)."}, "notes": ["In our tests on crystals that have gaps under 1.5 eV and no Pb or Bi, the electronic permittivity was up to 40% off.", "Our six compounds of Cu had electronic permittivities 15 to 38% too high.", "The indices and the reflectance, at normal incidence, hold well below the gap and above the vibrations, and the polarisability is by Clausius and Mossotti's relation. A single permittivity is a mean over directions, and the single index and the reflectance follow from the mean electronic permittivity. The principal indices are listed lowest first, and the birefringence is their spread.", "Tensors have x along a and y in the plane of a and b, and a Born tensor is that of the atom at its site's listed position, with a row for each direction of the field. An element's sites are numbered in the structure's order.", "The listed frequencies are harmonic, at Γ and transverse, with each degenerate set given once. Stability away from Γ wasn't calculated.", "The static permittivity is for a cell that keeps its shape, so it leaves out any part from a piezoelectric strain.", "The remaining notes are on the crystal's structure and ground state.", "r²SCAN puts Cu's and Ag's filled d levels too high, so such a compound's gap is typically 0.6 to 1.1 eV too narrow, and can close."], "values": {"static_permittivity": 10.3, "electronic_permittivity": 8.12, "ionic_permittivity": 2.13, "refractive_index": 2.85, "principal_refractive_indices": [2.849, 2.85, 2.85], "birefringence": 0.001, "reflectance_below_the_gap": 0.231, "electronic_polarisability_Å3_per_formula_unit": 29.2, "static_permittivity_tensor": [[10.1, 0, 0], [0, 10.1, 0], [0, 0, 10.6]], "electronic_permittivity_tensor": [[8.13, 0, 0], [0, 8.13, 0], [0, 0, 8.12]], "born_charges_e": [{"site": "Cu1", "mean": 0.85, "tensor": [[0.84, 0.09, 0], [-0.09, 0.84, 0], [0, 0, 0.87]]}, {"site": "Cu2", "mean": 0.85, "tensor": [[0.88, -0.15, 0], [0.15, 0.88, 0], [0, 0, 0.81]]}, {"site": "Ga", "mean": 2.68, "tensor": [[2.62, 0.03, 0], [-0.03, 2.62, 0], [0, 0, 2.8]]}, {"site": "Al", "mean": 2.53, "tensor": [[2.44, -0.35, 0], [0.35, 2.44, 0], [0, 0, 2.71]]}, {"site": "Se", "mean": -1.73, "tensor": [[-1.89, 0.07, -0.7], [-0.12, -1.5, 0], [-0.64, 0.12, -1.8]]}], "infrared_active_frequencies_cm-1": [65, 85, 96, 104, 157, 179, 190, 192, 239, 244, 348, 348], "permittivity_that_each_adds": [0.0, 0.04, 0.0, 0.04, 0.13, 0.13, 0.15, 0.15, 0.5, 0.27, 0.25, 0.48], "other_optical_frequencies_cm-1": [179, 184, 207], "highest_polar_longitudinal_frequency_cm-1": 366}, "measured": ["Measured on CuAl0.5Ga0.5Se2 (alloy, I-42d): electronic permittivity 5.44 (single crystal, along c, from reflectivity at 3000-4000 cm-1, infrared reflectivity)."], "structure": {"cell": {"a": 5.603, "c": 11.067}, "sites": [["Cu", "2a", 0, 0, 0], ["Cu", "2c", 0, 0.5, 0.25], ["Ga", "2b", 0, 0, 0.5], ["Al", "2d", 0, 0.5, 0.75], ["Se", "8g", 0.2483, 0.2494, 0.8741]], "relaxed_in": "r²SCAN", "starting_structure": "a calculated one from the Materials Project"}, "ground_state": {"method": "r²SCAN", "program": "dft", "energy_above_hull_meV_per_atom": 1, "magnetic_order": "none"}, "notes_on_the_results": {"notes": ["Of the 2.13 that the ions add to the mean permittivity, 0.50 comes from the vibration at 239 cm⁻¹ (kinetic energy 52% Ga and 48% Se), 0.48 from that at 348 cm⁻¹ (81% Al and 18% Se) and 0.27 from that at 244 cm⁻¹ (53% Se and 47% Ga). The lowest vibration that adds 0.1 or more is at 157 cm⁻¹ (60% Cu and 29% Se), and adds 0.13. The polar vibrations' mean frequency, weighted by what each adds and taken over inverse squares, is 236 cm⁻¹. That leaves out those under 157 cm⁻¹, which together add only 0.08.", "The lowest optical vibration's kinetic energy is 57% Cu and 38% Se, and the highest one's 81% Al and 18% Se."]}, "run_times": {"this_property": ["r²SCAN DFPT Γ-point phonons, permittivity and Born charges with their ground state (8 atoms, 128 k-points, 1,008-point k-mesh for the field's response in a reduced basis): 8.7 min on 16 vCPUs (AMD EPYC)."]}}